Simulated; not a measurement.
{"formula": "Hf4WZn3", "space_group": "P4/mmm", "property": "electric field gradients and quadrupole couplings", "method": {"name": "r²SCAN", "program": "dft", "known_error": "In our tests on 74 crystals, 83 quadrupole couplings of various elements lay typically 10% from the measured ones, and within 25% four times in five, though small ones can be far off."}, "notes": ["The gradients are for atoms at rest. Vzz is the tensor's principal value of largest size. A coupling is the size of eQVzz/h, for the isotope's tabulated quadrupole moment Q (Stone, IAEA, INDC(NDS)-0833, 2021). A site's number counts its element's sites in the structure's order.", "Spin–orbit coupling is left out, which can move the gradients at and beside Hf and W. In our tests it moved some heavy elements' by next to nothing, and Bi's in Bi₂Se₃ by over half.", "We haven't compared a gradient at W with measurement, so the known error doesn't cover it."], "caution": "Some of these results are doubtful; see the notes after them.", "values": {"sites": {"Hf1": {"Vzz_1e21_V_per_m2": 0.77, "asymmetry": 0.0, "isotope": "177Hf", "quadrupole_coupling_size_MHz": 63.1, "highest_NQR_line_MHz": 13.5}, "Hf2": {"Vzz_1e21_V_per_m2": 0.59, "asymmetry": 0.0, "isotope": "177Hf", "quadrupole_coupling_size_MHz": 47.9, "highest_NQR_line_MHz": 10.3}, "W": {"Vzz_1e21_V_per_m2": 26.9, "asymmetry": 0.0}, "Zn1": {"Vzz_1e21_V_per_m2": 0.06, "asymmetry": 0.0, "Vzz_axis": "along c", "isotope": "67Zn", "quadrupole_coupling_size_MHz": 0.167, "highest_NQR_line_MHz": 0.05}, "Zn2": {"Vzz_1e21_V_per_m2": 0.13, "asymmetry": 0.0, "Vzz_axis": "along c", "isotope": "67Zn", "quadrupole_coupling_size_MHz": 0.381, "highest_NQR_line_MHz": 0.114}}}, "structure": {"cell": {"a": 3.331, "c": 12.982}, "sites": [["Hf", "2g", 0, 0, 0.1216], ["Hf", "2g", 0, 0, 0.375], ["W", "1c", 0.5, 0.5, 0], ["Zn", "1d", 0.5, 0.5, 0.5], ["Zn", "2h", 0.5, 0.5, 0.251]], "relaxed_in": "r²SCAN", "starting_structure": "a calculated one from the Alexandria database"}, "ground_state": {"method": "r²SCAN", "program": "dft", "energy_above_hull_meV_per_atom": 45, "magnetic_order": "none"}, "notes_on_the_results": {"notes": ["At Zn2, a coarser mesh of k-points changes the gradient by 9%.", "At Hf1, Hf2 and W, a coarser mesh of k-points may change the gradient by up to a quarter, or by 0.04 × 10²¹ V/m² where it is small."]}, "run_times": {"this_property": ["r²SCAN single point with electric field gradients (8 atoms, 2,704 k-points): 23 s on 16 vCPUs (AMD EPYC).", "r²SCAN single point with electric field gradients (8 atoms, 1,350 k-points): 51 s on 4 vCPUs (Intel Xeon).", "Together these used 9.5 vCPU-minutes."]}}